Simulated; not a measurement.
{"formula": "NaBrO3", "space_group": "P2_13", "property": "electric field gradients and quadrupole couplings", "method": {"name": "r²SCAN", "program": "dft", "known_error": "In our tests on 74 crystals, 83 quadrupole couplings of various elements lay typically 10% from the measured ones, and within 25% four times in five, though small ones can be far off."}, "notes": ["The gradients are for atoms at rest. Vzz is the tensor's principal value of largest size. A coupling is the size of eQVzz/h, for the isotope's tabulated quadrupole moment Q (Stone, IAEA, INDC(NDS)-0833, 2021).", "The remaining notes are on the crystal's structure and ground state.", "The gap in r²SCAN is typically 20 to 30% too narrow, by our tests."], "structure": {"cell": {"a": 6.671}, "sites": [["Na", "4a", 0.0774, 0.0774, 0.0774], ["Br", "4a", 0.4039, 0.4039, 0.4039], ["O", "12b", 0.0058, 0.2147, 0.4017]], "relaxed_in": "r²SCAN", "starting_structure": "a measured one from the Crystallography Open Database"}, "values": {"sites": {"Na": {"Vzz_1e21_V_per_m2": -0.36, "asymmetry": 0.0, "isotope": "23Na", "quadrupole_coupling_size_MHz": 0.907, "highest_NQR_line_MHz": 0.453}, "Br": {"Vzz_1e21_V_per_m2": -47.2, "asymmetry": 0.0, "Vzz_axis": "along ⟨111⟩", "isotope": "79Br", "quadrupole_coupling_size_MHz": 353, "highest_NQR_line_MHz": 176}, "O": {"Vzz_1e21_V_per_m2": 19.0, "asymmetry": 0.05, "isotope": "17O", "quadrupole_coupling_size_MHz": 11.8, "highest_NQR_line_MHz": 3.53}}}, "ground_state": {"method": "r²SCAN", "program": "dft", "energy_above_hull_meV_per_atom": 127, "magnetic_order": "none"}, "notes_on_the_results": {"notes": ["Among the atoms of Br, Vzz lies along 4 different directions.", "By Löwdin's projections, Br's p orbital along the axis of Vzz holds 1.35 electrons, and the two across it 0.95 each on average. These counts move charge from anions to cations, so they compare only between sites with like neighbours, and to about 0.03 electron. In our tests such counts followed large changes of a gradient, but not always those of about 10%."]}, "run_times": {"this_property": ["r²SCAN single point with electric field gradients (20 atoms, 128 k-points): 14 s on 4 vCPUs (AMD EPYC).", "r²SCAN single point (20 atoms, 128 k-points): 18 s on 4 vCPUs (AMD EPYC).", "Together these used 2.1 vCPU-minutes."]}}